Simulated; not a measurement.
{"formula": "CaIrGe", "space_group": "Pnma", "property": "orbital make-up of the electronic states", "method": {"name": "r²SCAN, with Löwdin's projections of the states", "program": "our DFT code", "known_error": "In our tests on 61 crystals, our DFT code and VASP agreed within 0.05 eV on a centre and 1 point on a share nine times in ten, but another choice of orbitals often changes a share by 10 to 60% of itself, and typically moves a centre by 0.1 eV, or by 0.3 for an early metal's d and 0.7 for a metal's p."}, "notes": ["Our DFT code projects the states on free atoms' orbitals, made orthogonal by Löwdin's method, and our own script averages over energy, so counts and shares are approximate.", "A shell's centre is the mean energy of the middle 80% of its filled states, over all its element's atoms, and its marks are the means around their 10% and 90% points. Its count includes its share of the bonds, so a formally empty shell has one too.", "Energies are from the Fermi level, and states are counted down to −12 eV, or −17 for Ge 4s and Ge 4p. A shell may have gaps between its marks, so its centre is a mean and needn't be a level. Weight in a distant band can pull a mark far out, and the centre too.", "Densities of states are of both spins, and are converged to about 5%, except beside narrow peaks and in dips. Those at the Fermi level are averaged over about 0.1 eV, so beside a steep edge they take in its tail.", "The rest of the states lies in shells that aren't named, such as most elements' outer s, or in no orbital, as between the atoms. Most metals' empty p shells aren't projected on, so their neighbours' counts and shares take in part of that weight.", "The empty d shell of Ca is projected on for the shares, and not for the counts.", "The d shell of Ca is wide enough to take in part of the neighbours' states, so its weight at the Fermi level can be too high.", "These states are calculated without spin–orbit coupling, which would split Ir 5d."], "values": {"filled_shells": {"Ir 5d": {"electrons_per_atom": 8.3, "centre_eV": -2.6, "lower_mark_eV": -4.5, "upper_mark_eV": -1.0}, "Ge 4s": {"electrons_per_atom": 1.5, "centre_eV": -9.15, "lower_mark_eV": -10.2, "upper_mark_eV": -4.3}, "Ge 4p": {"electrons_per_atom": 3.2, "centre_eV": -3.42, "lower_mark_eV": -5.3, "upper_mark_eV": -0.6}}, "states_at_the_fermi_level_per_eV_per_atom": 0.47, "mean_states_per_eV_per_atom_in_ranges_from_the_fermi_level": {"−1.5 to 0 eV": 0.6, "−0.3 to 0 eV": 0.63, "0 to 0.3 eV": 0.36, "0 to 1.5 eV": 0.39}, "shares_at_the_fermi_level_percent": {"Ir 5d": 36, "Ge 4p": 29, "Ca 3d": 23, "Ge 4s": 3, "the rest": 9}, "states_at_the_fermi_level_per_eV_per_atom_of_its_element": {"Ca 3d": 0.33, "Ir 5d": 0.51, "Ge 4s": 0.036, "Ge 4p": 0.42}}, "structure": {"cell": {"a": 7.209, "b": 4.339, "c": 7.206}, "sites": [["Ca", "4c", 0.0029, 0.25, 0.1801], ["Ir", "4c", 0.349, 0.25, 0.9311], ["Ge", "4c", 0.1949, 0.25, 0.6109]], "relaxed_in": "r²SCAN", "starting_structure": "a calculated one from the Alexandria database"}, "ground_state": {"method": "r²SCAN", "program": "our DFT code", "energy_above_hull_meV_per_atom": 26, "magnetic_order": "none"}, "notes_on_the_results": {"notes": ["Within 1.5 eV of the Fermi level the density of states, per eV and atom and averaged over about 0.1 eV, is highest (0.88) at −1.30 eV. Within 1.5 eV of the Fermi level it is lowest (0.32) at +0.60 eV."]}, "run_times": {"this_property": ["Our DFT code, r²SCAN single point with density of states, 2 runs (12 atoms, 200 k-points, 1,215-point k-mesh for the density of states): 17 to 25 s each on 16 vCPUs (AMD EPYC).", "Of these, the runs added for the analysis of the shells (methods run: r²SCAN) used 4.5 vCPU-minutes.", "Of these, the runs added for the analysis of the Fermi level (methods run: r²SCAN) used 6.7 vCPU-minutes.", "A calculation may also rest on runs that weren't added for it."]}}